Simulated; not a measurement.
{"formula": "CoPd7", "space_group": "I4/mmm", "property": "magnetic moments under pressure", "method": {"name": "r²SCAN, from cells of slightly less and more volume with the shape and atoms relaxed, at 0 K", "program": "dft", "known_error": "In our tests of r²SCAN on three strongly magnetic metals, the net moment's fall with pressure was within 12% of the measured one in two of them, but three times too small in YFe₂, and in 29 crystals whose d ln m/d ln V was 1 or more, another meta-GGA found no magnetic order in half, and typically differed by a factor of two in the rest."}, "notes": ["The remaining notes are on the crystal's structure and ground state.", "r²SCAN puts the magnetic metals Cr, Fe and Co too low in energy beside many of their compounds, so one that has been made can seem unstable, most of all where that element is among its competing phases.", "r²SCAN can give a metal moments that are too large, or that the real one lacks, and can choose the wrong order."], "caution": "Some of these results are doubtful; see the notes after them.", "structure": {"cell": {"a": 3.863, "c": 15.661}, "sites": [["Co", "2a", 0, 0, 0], ["Pd", "2b", 0, 0, 0.5], ["Pd", "4e", 0, 0, 0.2513], ["Pd", "8g", 0, 0.5, 0.121]], "relaxed_in": "r²SCAN", "starting_structure": "a calculated one from the Alexandria database"}, "values": {"log_moment_slope_with_log_volume": 0.1, "hydrostatic_bulk_modulus_GPa": 178}, "ground_state": {"method": "r²SCAN", "program": "dft", "energy_above_hull_meV_per_atom": 11, "magnetic_order": "ferromagnetic"}, "notes_on_the_results": {"notes": ["With 2% less and more volume (steps of 0.02 in ln V), and the shape and atoms relaxed, in the same magnetic order, the pressure changes by +3.74 and −3.36 GPa, which is a bulk modulus of 178 GPa. Each 1% of volume changes a by 0.34% and c by 0.33%.", "The integral of the spin density's size, which is 0.62 μB per atom, changes by −0.17% when squeezed and by +0.25% when stretched, so d ln m/d ln V is 0.10. The net moment changes by −0.010 and +0.013 μB per formula unit.", "Its elastic constants didn't settle whether the structure is mechanically stable, and these results are for it with its symmetry kept."]}, "run_times": {"this_property": ["r²SCAN relaxation in a fixed cell, 5 runs (8 atoms, 800 k-points, spin-polarised): from 16 s (1 step) to 27 s (3 steps) on 16 vCPUs (AMD EPYC), summing to 1.9 min."]}}